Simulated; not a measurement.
{"property": "adsorption energy", "adsorbate": "H2O2", "adsorbate_name": "hydrogen peroxide", "adsorbate_formula": "H2O2", "surface": "bare Mo(110)", "series": ["Adsorption of oxidants on bare Mo(110), changing the oxidant", "Adsorption of H2O2 on the close-packed faces of bare metals, changing the metal", "Adsorption of H2O2 on the metals, nitrides and oxides that meet in selective deposition, changing the surface"], "definition": "The energy of the slab with one adsorbate, less those of the relaxed clean slab and the free adsorbate, so that a negative one means binding. It has no zero-point, thermal or spin–orbit term.", "method": "Plane-wave PAW DFT, with a dipole correction and Gaussian smearing of 0.2 eV, extrapolated to none. r²SCAN+rVV10 relaxed the slabs at a cutoff of 570 eV with a Γ-centred 3×3 mesh. rev-vdW-DF2, vdW-DF2 and RPBE each relaxed the lowest structure and its references again, with no search of its own (so a looser form may be lower in it) and with the slab scaled to its own lattice, at 510 eV (570 for vdW-DF2). The free adsorbate is in a box, at Γ with 0.01 eV of smearing. The DFT code's cutoffs are the middle of a smooth edge, and its single points have its search for lower electronic states. The slab's runs have no spin.", "slab": "The slab was cut from the bulk crystal, with 4 atomic layers. The lowest 2 are held at the bulk's places. Its cell has 64 Mo, and one adsorbate on one side, which is 0.89 per nm².", "search": "The learned potential PET-MAD with D3 and another learned potential proposed poses from 208 starts and 48 further moves. DFT took a few steps in 16 trials, and went on to relax 9. The search was for the whole molecule, and didn't look for its reactions, whose products may lie much lower. Starts were put in contact, so a barrier may lie between the gas and a structure here.", "known_errors": "Against 21 measured energies of atoms, CH₃, CO and NO on late transition metals, most at a higher coverage than ours, r²SCAN+rVV10 failed our check. It missed them by 0.55 eV on average (23% of their mean), always binding too strongly, and changes between like cases by 0.14 eV (38%). The other methods' errors in the energies were 20% in rev-vdW-DF2, 8% in vdW-DF2 and 8% in RPBE. For CO and NO alone r²SCAN+rVV10's error was 51%, and it put CO on another site on 4 of 5 metals where it is measured on top. Against the RPA on its own structures, on Cu, Ru, Mo and TiN, r²SCAN+rVV10 bound molecules more strongly by 0.42 eV on average (44%, in 38 cases), and atoms and radicals by 0.45 eV (12%, in 17). rev-vdW-DF2 did so by 21% and 13%. In 70 random cases, two searches that were at least as thorough as this one differed by over 0.05 eV in five (by up to 1.2 eV, or about 50%), and in a sixth only one of them found a minimum with the molecule whole. So a lower structure is missed in a few per cent or more. In 25 cases, 1.3 to 2 times the area moved the energy by 0.02 eV on average (1%), and 0.19 at most. On ten metallic faces two more held layers moved CO's and O's energies by 0.06 eV on average (2%), and by 0.13 at most.", "outcome": "No start stayed whole when DFT relaxed it, even one that began with no bond to the surface, so there is no value for the whole adsorbate. The rest is for the lowest product of those starts or of the same at other sites, which needn't be the lowest that there is.", "energy_of_that_product_eV": {"r²SCAN+rVV10": -6.78, "rev-vdW-DF2": -6.29, "vdW-DF2": -6.08, "RPBE": -5.33}, "agreement": "The 4 functionals agree on the sign. They span 1.45 eV, or 21% of r²SCAN+rVV10's value.", "in_r²SCAN+rVV10": {"geometry": {"about": "A bond here is a distance within 0.4 Å of the sum of two covalent radii, or 0.3 Å with H.", "binding": "It is split into 2 × OH (bonded to the surface's Mo). Within the adsorbate 1 O–O bond opened.", "bonds_to_the_surface": {"adsorbate O (which had bonds to 1 H and 1 O) to surface Mo": {"ang": [2.14, 2.14, 2.23, 2.23, 2.23, 2.23], "bond_index_ICOBI": [0.34, 0.34, 0.28, 0.28, 0.28, 0.28]}}, "height_of_its_lowest_O_over_the_outermost_Mo_ang": 1.41, "its_most_changed_bonds_free_and_adsorbed_ang": {"O–H": [[0.966, 0.963], [0.965, 0.963]]}, "largest_move_in_the_slab_but_for_H_ang": {"Mo": 0.11}, "shortest_distance_to_its_periodic_images_ang": 5.93}, "rVV10's_term_within_the_whole_eV": -0.25, "bader_charges_e": {"net_on_the_adsorbate's_atoms": -1.34, "at_its_closest_bonds_before_and_after": {"adsorbate O (which had bonds to 1 H and 1 O)": [-0.57, -1.28], "surface Mo": [-0.07, 0.2]}}, "dipole_of_the_free_adsorbate_debye": 1.75, "work_function_clean_and_covered_eV": [4.74, 3.96], "d_band_centre_of_the_clean_site_from_the_fermi_level_eV": {"Mo": -0.22}, "other_relaxed_structures": [{"binding": "It is split into 2 × OH (bonded to the surface's Mo). Within the adsorbate 1 O–O bond opened.", "energy_from_the_same_zero_eV": -6.52}], "structure": {"about": "In Å, from the slab's nearest atom, with z along the outward normal.", "cell_ang": [[10.891, 0.0, 0.0], [-3.63, 10.268, 0.0], [0.0, 0.0, 24.0]], "adsorbate": ["O -1.33 0.94 1.39", "O 2.07 -3.40 1.39", "H -1.26 0.89 2.35", "H 2.01 -3.35 2.35"], "nearest_atoms_of_the_slab": ["Mo 0.00 0.00 0.00", "Mo 0.74 -2.45 0.00", "Mo -2.84 0.08 0.01", "Mo 3.58 -2.53 0.01", "Mo -1.04 2.68 0.02", "Mo 1.78 -5.13 0.02", "Mo -3.79 2.69 -0.04", "Mo 4.53 -5.14 -0.04", "Mo -1.90 1.34 -2.15", "Mo 2.64 -3.79 -2.15", "Mo -1.01 -5.07 -0.04", "Mo 1.75 2.62 -0.04", "Mo -1.88 -2.53 -0.04", "Mo 2.62 0.08 -0.04"]}}, "as_the_other_functionals_relaxed_it": {"rev-vdW-DF2": {"lattice_longer_by_percent": 0.1, "bond_from_its_O_to_Mo_ang": 2.14}, "vdW-DF2": {"lattice_longer_by_percent": 2.7, "bond_from_its_O_to_Mo_ang": 2.19}, "RPBE": {"lattice_longer_by_percent": 1.0, "bond_from_its_O_to_Mo_ang": 2.16}}, "orbital_levels_from_the_vacuum_eV": {"about": "An empty level within 1.2 eV of the vacuum is left out.", "r²SCAN+rVV10": {"free_adsorbate": {"highest_filled": -6.84}}}, "runs_below": "They are those on the slab with its adsorbate, and any that ran out of memory. The references' had like inputs, and are left out with their warnings. The first steps were stopped after six on purpose, which the DFT code can call a failure.", "run_times": ["relaxations with a learned potential, and not DFT (68 atoms): 28 s on one shared H100.", "search for poses with the learned potential PET-MAD-S 1.6.0 and D3 (68 atoms): 643 s on 16 vCPUs (AMD EPYC).", "r²SCAN+rVV10 first steps from several poses in the DFT code, 5 runs (68 atoms): 710 to 1,654 s each on 8 vCPUs (AMD EPYC).", "r²SCAN+rVV10 relaxation, 9 runs (68 atoms): 705 to 1,653 s each on 8 vCPUs (AMD EPYC, Intel Xeon).", "r²SCAN+rVV10 single point, 2 runs (68 atoms): 312 to 776 s each on 8 vCPUs (AMD EPYC).", "rev-vdW-DF2 relaxation (68 atoms): 225 s on 8 vCPUs (Intel Xeon).", "rev-vdW-DF2 single point (68 atoms): 63 s on 8 vCPUs (AMD EPYC).", "vdW-DF2 relaxation (68 atoms): 775 s on 8 vCPUs (Intel Xeon).", "vdW-DF2 single point (68 atoms): 90 s on 8 vCPUs (AMD EPYC).", "RPBE relaxation (68 atoms): 239 s on 8 vCPUs (AMD EPYC).", "RPBE single point (68 atoms): 100 s on 8 vCPUs (Intel Xeon)."]}